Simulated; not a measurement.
{"formula": "AgAu3Al2", "space_group": "C2/m", "property": "relaxed structure and formation energy", "method": {"name": "r²SCAN", "program": "our DFT code", "known_error": "On alloys and other crystals with few anions or none in our tests, it missed measured formation enthalpies by 0.05 eV per atom and volumes by 1.5% on average. Its competing phases and elements may have used any of our builds. Put on one zero, their energies agreed within 0.13 meV per atom in nine of ten, but about one magnetic run in fifty ended in another state."}, "notes": ["A learned potential took the relaxation's first steps, and DFT finished it. No distortion of lower symmetry was looked for, except any that an order of spins or orbitals brings, so the crystal may be unstable against one.", "The values with spin–orbit coupling rest on a further run, with no atom moved. All the others leave it out. In our tests on six compounds, our DFT code and VASP differed by 0.01 eV per atom on average in the coupling's effect on the formation energy.", "The hull is built from a list of measured and predicted phases of these elements, in the same method. Most of those were relaxed by a learned potential and then loosely by DFT, which in a few left the potential's cell as it was.", "In our tests the cohesive energies of 22 transition metals missed by 0.4 eV per atom on average, and a compound carries its elements' errors in proportion.", "The states at the Fermi level are averaged over about 0.1 eV.", "A label such as Au1 counts that element's sites, in the structure's order.", "The formation energy is relative to fcc Ag, fcc Au and fcc Al.", "Our list of phases has no other structure of this formula, so none was compared."], "values": {"formation_energy_eV_per_atom": -0.235, "energy_above_hull_meV_per_atom": 72, "cohesive_energy_eV_per_atom": 3.62, "band_gap_eV": 0.0, "states_at_fermi_level_per_eV_per_atom": 0.27, "unenhanced_sommerfeld_coefficient_mJ_per_K2_per_mol_of_atoms": 0.64, "density_g_per_cm3": 12.21, "volume_Å3_per_atom": 17.07, "magnetic_order": "none", "formation_energy_with_spin_orbit_eV_per_atom": -0.248, "band_gap_with_spin_orbit_eV": 0.0, "states_at_fermi_level_with_spin_orbit_per_eV_per_atom": 0.28, "dimensions_of_bonding": 3, "is_polar": false, "nearest_neighbours_Å": {"Au–Al": 2.58, "Ag–Au": 2.73}, "neighbours": {"Ag": "6 Au at 2.73 to 2.96 Å, 1 Ag at 2.86 Å and 3 Al (1 at 2.90 and 2 at 2.93 Å)", "Au1": "4 Al (1 at 2.62, 1 at 2.73 and 2 at 2.75 Å), 2 Ag at 2.74 and 2.87 Å and 4 Au (1 at 2.91, 1 at 2.92 and 2 at 3.01 Å)", "Au2": "3 Al (1 at 2.61, 1 at 2.71 and 1 at 2.75 Å), 3 Ag (2 at 2.73 and 1 at 2.96 Å) and 4 Au (1 at 2.92, 2 at 3.07 and 1 at 3.31 Å)", "Au3": "5 Al at 2.58 to 2.89 Å, 1 Ag at 2.83 Å and 4 Au (1 at 2.95, 2 at 3.01 and 1 at 3.31 Å)", "Al1": "6 Au at 2.58 to 2.75 Å, 1 Ag at 2.90 Å and 3 Al (2 at 2.98 and 1 at 3.13 Å)", "Al2": "6 Au at 2.61 to 2.89 Å, 2 Al at 2.92 and 3.13 Å and 2 Ag at 2.93 Å"}, "lowest_mixture_of_other_formulas": [{"formula": "Au7Al4", "space_group": "P2_1/m", "share_of_atoms": 0.611, "formation_energy_eV_per_atom": -0.349, "structure_is_from": "our own calculations"}, {"formula": "Ag3Au", "space_group": "Pm-3m", "share_of_atoms": 0.222, "formation_energy_eV_per_atom": -0.059, "structure_is_from": "the Materials Project"}, {"formula": "AuAl2", "space_group": "Fm-3m", "share_of_atoms": 0.167, "formation_energy_eV_per_atom": -0.483, "structure_is_from": "the Materials Project"}], "energy_above_that_mixture_meV_per_atom": 72}, "structure": {"cell": {"a": 12.004, "b": 4.955, "c": 7.504, "beta": 113.41}, "sites": [["Ag", "4i", 0.1258, 0, 0.1256], ["Au", "4i", 0.0417, 0, 0.7104], ["Au", "4i", 0.3032, 0, 0.9418], ["Au", "4i", 0.3661, 0, 0.413], ["Al", "4i", 0.1961, 0, 0.5421], ["Al", "4i", 0.4753, 0, 0.7934]], "relaxed_in": "r²SCAN", "before_relaxation": {"source": "a calculated one from the Alexandria database", "space_group": "C2/m", "cell": {"a": 12.154, "b": 5.002, "c": 7.561, "beta": 113.7}, "sites": [["Ag", "4i", 0.126, 0, 0.1286], ["Au", "4i", 0.0423, 0, 0.7106], ["Au", "4i", 0.3039, 0, 0.9451], ["Au", "4i", 0.3667, 0, 0.4139], ["Al", "4i", 0.1964, 0, 0.543], ["Al", "4i", 0.4742, 0, 0.7934]]}}, "notes_on_the_results": {"notes": ["No lower state came from starting with parallel spins."]}, "run_times": {"relaxation_and_ground_state": ["The learned potential PET-MAD, first guess at the structure, which DFT may not use (12 atoms): 12 s on 4 vCPUs (Intel Xeon).", "Our DFT code, r²SCAN single point, 2 runs (12 atoms): 11 s (50 k-points, spin-polarised) and 11 s (200 k-points, light settings) on 4 vCPUs (AMD EPYC).", "Our DFT code, r²SCAN single point, 3 runs (12 atoms): from 11 s (200 k-points, spin-polarised, light settings) to 13 s (480 k-points) on 16 vCPUs, summing to 36 s.", "Our DFT code, r²SCAN relaxation, 2 runs (12 atoms): 13 s (200 k-points, 6 steps) and 20 s (480 k-points, 5 steps) on 16 vCPUs (AMD EPYC).", "Our DFT code, r²SCAN single point with band energies (12 atoms, 240 k-points, bands at 362 k-points): 17 s on 16 vCPUs (AMD EPYC).", "Our DFT code, r²SCAN single point with density of states (12 atoms, 100 k-points, 800-point k-mesh for the density of states): 18 s on 16 vCPUs (Intel Xeon).", "Our DFT code, r²SCAN+SOC single point with density of states (12 atoms, 100 k-points, 800-point k-mesh for the density of states): 34 s on 16 vCPUs (AMD EPYC).", "Together these used 39 vCPU-minutes."]}}